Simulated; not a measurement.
{"formula": "V2Pd9Zn", "space_group": "P4/mmm", "property": "altermagnetism and spin splitting", "method": {"name": "r²SCAN", "program": "dft", "known_error": "Its classing of a given order agreed with a second analysis for all 137 antiferromagnets in our tests, so it is as sure as the calculated order and structure."}, "notes": ["The remaining notes are on the crystal's structure and ground state.", "r²SCAN can give a metal moments that are too large, or that the real one lacks, and can choose the wrong order."], "values": {"is_altermagnet": false, "largest_spin_moment_within_a_sphere_μB": 1.62}, "structure": {"cell": {"a": 3.858, "c": 11.705}, "sites": [["V", "2g", 0, 0, 0.3274], ["Pd", "1c", 0.5, 0.5, 0], ["Pd", "2e", 0, 0.5, 0.5], ["Pd", "2h", 0.5, 0.5, 0.3353], ["Pd", "4i", 0, 0.5, 0.1703], ["Zn", "1a", 0, 0, 0]], "relaxed_in": "r²SCAN", "starting_structure": "a calculated one from the Alexandria database"}, "ground_state": {"method": "r²SCAN", "program": "dft", "energy_above_hull_meV_per_atom": 2, "magnetic_order": "antiferromagnetic"}, "notes_on_the_results": {"notes": ["In the calculated order, spins are opposed in all of the V–V pairs at 3.86 Å and in all at 4.04 Å. The real crystal's pattern can be another.", "It isn't an altermagnet, since a translation takes one spin's atoms to the other's, which makes the two spins' bands the same at every k-point. None of the orders that were searched is one."]}}